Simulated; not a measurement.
{"formula": "Ba2SrSnS4", "space_group": "Imma", "property": "band gap under pressure", "method": {"name": "r²SCAN+rVV10, from cells of slightly less and more volume with the shape and atoms relaxed, at 0 K", "program": "dft", "known_error": "In our tests of r²SCAN on nine mostly stiff crystals without moments, the gap's dE/d ln V was on average 1.0 eV from the measured one and its dE/dP 7 meV per GPa, though a soft crystal's error per GPa can be many times that."}, "notes": ["The slopes leave out spin–orbit coupling, which can change them.", "The remaining notes are on the crystal's structure and ground state.", "The gap in r²SCAN+rVV10 is typically 20 to 30% too narrow, by our tests."], "values": {"gap_slope_with_pressure_meV_per_GPa": -107, "gap_slope_with_log_volume_eV": 5.52, "least_direct_gap_slope_with_log_volume_eV": 1.66, "hydrostatic_bulk_modulus_GPa": 51.5}, "structure": {"cell": {"a": 8.696, "b": 8.728, "c": 12.313}, "sites": [["Ba", "4a", 0, 0, 0], ["Ba", "4c", 0.25, 0.25, 0.25], ["Sr", "4d", 0.25, 0.25, 0.75], ["Sn", "4b", 0, 0, 0.5], ["S", "8h", 0, 0.0099, 0.7441], ["S", "8i", 0.2388, 0.25, 0.505]], "relaxed_in": "r²SCAN+rVV10", "starting_structure": "a calculated one from the Alexandria database"}, "ground_state": {"method": "r²SCAN+rVV10", "program": "dft", "energy_above_hull_meV_per_atom": 79, "band_gap_eV": 1.83, "band_gap_with_spin_orbit_eV": 1.83, "magnetic_order": "none"}, "notes_on_the_results": {"notes": ["With 2% less and more volume (steps of 0.02 in ln V), and the shape and atoms relaxed, the pressure changes by +1.08 and −0.99 GPa, which is a bulk modulus of 51.5 GPa. Each 1% of volume changes a by 0.33%, b by 0.34% and c by 0.34%.", "The r²SCAN+rVV10 gap changes by −113 meV when squeezed and by +108 meV when stretched, so dE/d ln V is 5.52 eV and dE/dP is −107.2 meV per GPa.", "The least direct gap changes by −36 meV when squeezed and by +30 meV when stretched, so its dE/d ln V is 1.66 eV and its dE/dP is −32.2 meV per GPa."]}, "run_times": {"this_property": ["r²SCAN+rVV10 relaxation in a fixed cell, 6 runs (16 atoms, 108 k-points): from 11 s (1 step) to 23 s (3 steps) on 16 vCPUs (Intel Xeon), summing to 1.7 min.", "r²SCAN+rVV10 single point with band energies, 3 runs (16 atoms, 3×3×3 k-mesh, bands at 25 k-points): 8 to 9 s each on 16 vCPUs (Intel Xeon), summing to 26 s.", "Together these used 34 vCPU-minutes."]}}